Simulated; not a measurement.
{"formula": "Ti4ON3", "space_group": "Pm-3m", "property": "a calculation that gave no result", "of": {"calculation": "a core-hole calculation", "settings": {"element": "O", "functional": "hse06"}}, "method": {"name": "a core-hole calculation in HSE06, for the crystal as relaxed in r²SCAN", "program": "dft"}, "structure": {"cell": {"a": 4.238}, "sites": [["Ti", "1a", 0, 0, 0], ["Ti", "3c", 0, 0.5, 0.5], ["O", "1b", 0.5, 0.5, 0.5], ["N", "3d", 0.5, 0, 0]], "relaxed_in": "r²SCAN", "starting_structure": "an ordered model of a disordered alloy, made by putting other elements into a structure from the Materials Project or the Crystallography Open Database and relaxing it with the learned potential PET-OMat"}, "ground_state": {"method": "r²SCAN", "program": "dft", "energy_above_hull_meV_per_atom": 59, "magnetic_order": "none"}, "notes_on_the_results": {"notes": ["The DFT code gave no binding energy, since with the hole the supercell's moments or occupations changed by more than it allows for a hole."]}, "run_times": {"this_calculation": ["HSE06 single point (8 atoms, 432 k-points): 38 s on 16 vCPUs (AMD EPYC).", "HSE06 ΔSCF core-level binding energy from a ground state and a spin-polarised core-hole run, with its final state rejected (64 atoms, 54 k-points): 22 min on 32 vCPUs (AMD EPYC).", "Together these used 12 vCPU-hours."]}}